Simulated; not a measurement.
{"formula": "Ga2Al2GeO8", "space_group": "C2/m", "property": "orbital make-up of the electronic states", "method": {"name": "r²SCAN, with Löwdin's projections of the states", "program": "our DFT code", "known_error": "In our tests on 61 crystals, our DFT code and VASP agreed within 0.05 eV on a centre and 1 point on a share nine times in ten, but another choice of orbitals often changes a share by 10 to 60% of itself, and typically moves a centre by 0.1 eV, or by 0.3 for an early metal's d and 0.7 for a metal's p."}, "notes": ["Our DFT code projects the states on free atoms' orbitals, made orthogonal by Löwdin's method, and our own script averages over energy, so counts and shares are approximate.", "A shell's centre is the mean energy of the middle 80% of its filled states, over all its element's atoms, and its marks are the means around their 10% and 90% points. Its count includes its share of the bonds, so a formally empty shell has one too.", "What a shell has below the lowest energy that is counted, as in the 2s bands of N, O and F, is left out, so its count can be short.", "Energies are from the valence-band top, and states are counted down to −12 eV, or −17 for Ga 4s and Ge 4s. A shell may have gaps between its marks, so its centre is a mean and needn't be a level. Weight in a distant band can pull a mark far out, and the centre too.", "The shares of the highest filled and the lowest empty state are means over any states that are degenerate with them. Those within 0.3 eV can differ, since a flatter band nearby can outweigh that state.", "The remaining notes are on the crystal's structure and ground state.", "The gap in r²SCAN is typically 20 to 30% too narrow, by our tests."], "caution": "Some of these results are doubtful; see the notes after them.", "values": {"filled_shells": {"Ga 4s": {"electrons_per_atom": 0.5, "centre_eV": -6.04, "lower_mark_eV": -7.3, "upper_mark_eV": -3.6}, "Ga 4p": {"electrons_per_atom": 0.8, "centre_eV": -3.87, "lower_mark_eV": -6.0, "upper_mark_eV": -2.0}, "Al 3p": {"electrons_per_atom": 0.7, "centre_eV": -3.82, "lower_mark_eV": -5.8, "upper_mark_eV": -1.9}, "Ge 4s": {"electrons_per_atom": 0.6, "centre_eV": -7.74, "lower_mark_eV": -8.3, "upper_mark_eV": -5.2}, "Ge 4p": {"electrons_per_atom": 1.0, "centre_eV": -4.53, "lower_mark_eV": -6.2, "upper_mark_eV": -2.7}, "O 2p": {"electrons_per_atom": 5.0, "centre_eV": -2.79, "lower_mark_eV": -6.0, "upper_mark_eV": -0.7}}, "shares_within_0.3_eV_of_the_valence_band_top_percent": {"O 2p": 97, "Al 3p": 1, "the rest": 2}, "shares_within_0.3_eV_of_the_conduction_band_bottom_percent": {"Ga 4s": 30, "Ge 4s": 16, "O 2p": 11, "Ga 4p": 2, "Al 3p": 2, "the rest": 38}, "shares_of_the_highest_filled_state_percent": {"O 2p": 98, "the rest": 1}, "shares_of_the_lowest_empty_state_percent": {"Ga 4s": 32, "Ge 4s": 16, "O 2p": 8, "Ga 4p": 1, "Al 3p": 1, "the rest": 41}}, "structure": {"cell": {"a": 11.919, "b": 2.943, "c": 9.282, "beta": 125.06}, "sites": [["Ga", "4i", 0.4603, 0, 0.2836], ["Al", "4i", 0.2438, 0, 0.6362], ["Ge", "2a", 0, 0, 0], ["O", "4i", 0.1155, 0, 0.6905], ["O", "4i", 0.1596, 0, 0.2228], ["O", "4i", 0.3517, 0, 0.5364], ["O", "4i", 0.4339, 0, 0.0677]], "relaxed_in": "r²SCAN", "starting_structure": "a calculated one from the Open Quantum Materials Database"}, "ground_state": {"method": "r²SCAN", "program": "our DFT code", "energy_above_hull_meV_per_atom": 5, "magnetic_order": "none"}, "notes_on_the_results": {"notes": ["The rest of the states lies in shells that aren't named, such as most elements' outer s, or in no orbital, as between the atoms. At the lowest empty state it is so large that the named shells are a poor description."]}, "run_times": {"this_property": ["Our DFT code, r²SCAN single point with density of states (13 atoms, 9×9×9 k-mesh, 20×20×20 k-mesh for the density of states): 78 s on 16 vCPUs (AMD EPYC)."]}}